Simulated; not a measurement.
{"formula": "Ca2LaUO6", "space_group": "Pc", "property": "electric field gradients and quadrupole couplings", "method": {"name": "r²SCAN+U (U = 1 eV on uranium)", "program": "dft", "known_error": "In our tests on 74 crystals, none a known magnet or with a U, 83 quadrupole couplings lay typically 10% from the measured ones, but small ones can be far off, and in four salts with nearly degenerate d orbitals Fe's Mössbauer splittings were mostly 1.6 to 3 times too large."}, "notes": ["The gradients are for atoms at rest. Vzz is the tensor's principal value of largest size. A coupling is the size of eQVzz/h, for the isotope's tabulated quadrupole moment Q (Stone, IAEA, INDC(NDS)-0833, 2021). A site's number counts its element's sites in the structure's order.", "Spin–orbit coupling is left out, which can move the gradients at and beside U. In our tests it moved some heavy elements' by next to nothing, and Bi's in Bi₂Se₃ by over half.", "The gradients are those of the magnetic state, whose order, uneven filling of the orbitals or slight distortion can give a site a gradient or an asymmetry that the structure's symmetry forbids. Where it makes a site's atoms differ, the largest is given. An NQR line leaves out the hyperfine field of that order, which would split it.", "The remaining notes are on the crystal's structure and ground state.", "The ground state's moments on uranium are the spins alone, without the orbital moments that spin–orbit coupling brings. The real moments on uranium, and their order, may be quite different, or they may vanish.", "In our tests on UO₂, CeO₂ and CeF₃, the gap in r²SCAN+U was about 1 to 3 eV too narrow (against the measured gaps in Chen and Kaltsoyannis, J. Phys. Chem. C 126, 11426, 2022; Lukens et al., Chemical Science, 2023; and Itoh et al., Journal of Luminescence, 2009).", "With spin–orbit coupling a gap in r²SCAN+U is usually too narrow, so it needn't be nearer the real one than the gap without.", "r²SCAN+U can choose the wrong magnetic order, or give one to a crystal that really has none."], "caution": "Some of these results are doubtful; see the notes after them.", "values": {"sites": {"Ca1": {"Vzz_1e21_V_per_m2": -3.02, "asymmetry": 0.75, "isotope": "43Ca", "quadrupole_coupling_size_MHz": 2.98, "highest_NQR_line_MHz": 0.602}, "Ca2": {"Vzz_1e21_V_per_m2": 1.96, "asymmetry": 0.3, "isotope": "43Ca", "quadrupole_coupling_size_MHz": 1.94, "highest_NQR_line_MHz": 0.411}, "La": {"Vzz_1e21_V_per_m2": -16.6, "asymmetry": 0.73, "Vzz_axis": "at 37° to its shortest bond (to O)", "isotope": "139La", "quadrupole_coupling_size_MHz": 82.7, "highest_NQR_line_MHz": 16.7}, "U": {"Vzz_1e21_V_per_m2": null}, "O1": {"Vzz_1e21_V_per_m2": 1.44, "asymmetry": 0.08, "isotope": "17O", "quadrupole_coupling_size_MHz": 0.894, "highest_NQR_line_MHz": 0.268}, "O2": {"Vzz_1e21_V_per_m2": 2.19, "asymmetry": 0.1, "isotope": "17O", "quadrupole_coupling_size_MHz": 1.35, "highest_NQR_line_MHz": 0.405}, "O3": {"Vzz_1e21_V_per_m2": 1.3, "asymmetry": 0.65, "isotope": "17O", "quadrupole_coupling_size_MHz": 0.805, "highest_NQR_line_MHz": 0.226}, "O4": {"Vzz_1e21_V_per_m2": 0.35, "asymmetry": 0.98, "isotope": "17O", "quadrupole_coupling_size_MHz": 0.217, "highest_NQR_line_MHz": 0.058}, "O5": {"Vzz_1e21_V_per_m2": -0.51, "asymmetry": 0.47, "isotope": "17O", "quadrupole_coupling_size_MHz": 0.316, "highest_NQR_line_MHz": 0.091}, "O6": {"Vzz_1e21_V_per_m2": 1.73, "asymmetry": 0.31, "isotope": "17O", "quadrupole_coupling_size_MHz": 1.07, "highest_NQR_line_MHz": 0.316}}}, "structure": {"cell": {"a": 5.825, "b": 6.042, "c": 10.254, "beta": 124.15}, "sites": [["Ca", "2a", 0, 0.2007, 0], ["Ca", "2a", 0.2276, 0.2476, 0.744], ["La", "2a", 0.4582, 0.3048, 0.489], ["U", "2a", 0.7267, 0.246, 0.2423], ["O", "2a", 0.0872, 0.0677, 0.3031], ["O", "2a", 0.3715, 0.4304, 0.1848], ["O", "2a", 0.4655, 0.045, 0.664], ["O", "2a", 0.6215, 0.3125, 0.0061], ["O", "2a", 0.8348, 0.1806, 0.4803], ["O", "2a", 0.9886, 0.4616, 0.8219]], "relaxed_in": "r²SCAN+U (U = 1 eV on uranium)", "starting_structure": "a guess, made by putting other elements into another crystal's structure, and relaxing or resizing it with learned potentials"}, "ground_state": {"method": "r²SCAN+U", "program": "dft", "energy_above_hull_meV_per_atom": 13, "magnetic_order": "ferromagnetic", "kind_of_order_is_decided_in_this_method": false}, "notes_on_the_results": {"notes": ["In 10²¹ V/m², Vzz comes out as +18.3 (asymmetry 0.79) at U. That isn't given as a value, since the f shell may be partly filled, and this calculation can't be relied on for which of its orbitals are filled.", "Where the asymmetry is near 1, Vzz's sign and axis say little.", "The remaining notes are on the crystal's structure and ground state.", "The magnetic order is undecided, since the lowest states are too close to rank with confidence.", "The gap depends on the order: in r²SCAN+U and on the same k-points, another state, with opposed spins and no net moment, has a gap that is 0.10 eV wider.", "The electrons with a U may settle in several states, and this is the lowest that a search found in this cell."]}, "run_times": {"this_property": ["r²SCAN+U single point with electric field gradients (20 atoms, 160 k-points, spin-polarised): 2.0 min on 16 vCPUs (Intel Xeon)."]}}